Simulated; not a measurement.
{"formula": "K2V3O8", "space_group": "P4bm", "property": "electric field gradients and quadrupole couplings", "method": {"name": "r²SCAN+U (U = 1 eV on V)", "program": "dft", "known_error": "In our tests on 74 crystals, none a known magnet or with a U, 83 quadrupole couplings lay typically 10% from the measured ones, but small ones can be far off, and in four salts with nearly degenerate d orbitals Fe's Mössbauer splittings were mostly 1.6 to 3 times too large."}, "notes": ["The gradients are for atoms at rest. Vzz is the tensor's principal value of largest size. A coupling is the size of eQVzz/h, for the isotope's tabulated quadrupole moment Q (Stone, IAEA, INDC(NDS)-0833, 2021). A site's number counts its element's sites in the structure's order.", "The gradients are those of the magnetic state, whose order, uneven filling of the orbitals or slight distortion can give a site a gradient or an asymmetry that the structure's symmetry forbids. Where it makes a site's atoms differ, the largest is given. An NQR line leaves out the hyperfine field of that order, which would split it.", "The remaining notes are on the crystal's structure and ground state.", "r²SCAN+U can choose the wrong magnetic order, or give one to a crystal that really has none.", "A U can give moments to a compound with one d electron that really has none, as it does the metal SrVO₃, and VO₂, whose ions really pair."], "caution": "The crystal's structure or ground state is in some doubt; see the notes after the results.", "structure": {"cell": {"a": 8.872, "c": 5.282}, "sites": [["K", "4c", 0.1691, 0.6691, 0], ["V", "2a", 0, 0, 0.461], ["V", "4c", 0.3659, 0.8659, 0.4685], ["O", "2a", 0, 0, 0.7639], ["O", "2b", 0.5, 0, 0.3465], ["O", "4c", 0.3693, 0.8693, 0.7777], ["O", "8d", 0.0866, 0.1921, 0.3533]], "relaxed_in": "r²SCAN+U (U = 1 eV on V)", "starting_structure": "a calculated one from the Materials Project"}, "values": {"sites": {"K": {"Vzz_1e21_V_per_m2": -1.83, "asymmetry": 0.38, "isotope": "39K", "quadrupole_coupling_size_MHz": 2.67, "highest_NQR_line_MHz": 1.37}, "V1": {"Vzz_1e21_V_per_m2": 8.28, "asymmetry": 0.0, "Vzz_axis": "along c (towards a neighbouring O)", "isotope": "51V", "quadrupole_coupling_size_MHz": 10.4, "highest_NQR_line_MHz": 2.23}, "V2": {"Vzz_1e21_V_per_m2": 2.74, "asymmetry": 0.29, "Vzz_axis": "towards a neighbouring O", "isotope": "51V", "quadrupole_coupling_size_MHz": 3.45, "highest_NQR_line_MHz": 0.732}, "O1": {"Vzz_1e21_V_per_m2": -0.81, "asymmetry": 0.0, "isotope": "17O", "quadrupole_coupling_size_MHz": 0.501, "highest_NQR_line_MHz": 0.15}, "O2": {"Vzz_1e21_V_per_m2": 3.59, "asymmetry": 0.21, "isotope": "17O", "quadrupole_coupling_size_MHz": 2.22, "highest_NQR_line_MHz": 0.66}, "O3": {"Vzz_1e21_V_per_m2": 1.4, "asymmetry": 0.65, "isotope": "17O", "quadrupole_coupling_size_MHz": 0.869, "highest_NQR_line_MHz": 0.244}, "O4": {"Vzz_1e21_V_per_m2": 2.98, "asymmetry": 0.68, "isotope": "17O", "quadrupole_coupling_size_MHz": 1.85, "highest_NQR_line_MHz": 0.516}}}, "ground_state": {"method": "r²SCAN+U", "program": "dft", "energy_above_hull_meV_per_atom": 0, "magnetic_order": "ferromagnetic", "kind_of_order_is_decided_in_this_method": false}, "notes_on_the_results": {"notes": ["By Löwdin's projections, V1's d orbitals hold 3.26 electrons, and dxy + dx²−y² − (dxz + dyz)/2 − dz² is +0.28, with z along the axis of Vzz; V2's d orbitals hold 3.28 electrons, and dxy + dx²−y² − (dxz + dyz)/2 − dz² is +0.12, with z along the axis of Vzz. These counts move charge from anions to cations, so they compare only between sites with like neighbours, and to about 0.03 electron. A positive imbalance makes Vzz more positive, but uneven p orbitals, which aren't counted, often outweigh it.", "The remaining notes are on the crystal's structure and ground state.", "The magnetic order is undecided, since the lowest states are too close to rank with confidence.", "The electrons with a U may settle in several states, and this is the lowest that a search found in this cell."]}, "run_times": {"this_property": ["r²SCAN+U single point with electric field gradients (26 atoms, 128 k-points, spin-polarised): 40 s on 16 vCPUs (AMD EPYC).", "r²SCAN+U single point (26 atoms, 128 k-points, spin-polarised): 65 s on 16 vCPUs (AMD EPYC).", "Together these used 28 vCPU-minutes."]}}